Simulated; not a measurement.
{"formula": "TlSmS2", "space_group": "R-3m", "property": "quasiparticle band gap", "method": {"name": "G₀W₀ from r²SCAN, without phonons or spin–orbit coupling, but for the values that name the coupling", "program": "our DFT code", "known_error": "In our tests on nine simple compounds of Tl, Pb or Bi, G₀W₀ from r²SCAN was 0.3 eV too wide on average with spin–orbit coupling."}, "notes": ["The 4f electrons of Sm are held in the core, so this is the gap between the other bands, and any 4f level inside it is missed. There is no harder PAW file with that core, so every run has the usual one for Sm.", "Spin–orbit coupling on Tl can narrow the gap by tenths of an eV or more where its p or d states form a band edge, above all a degenerate one.", "Excitons absorb light below this gap: by some tens of meV in a covalent semiconductor, by up to several tenths of an eV in an oxide, and by 1 to 4 eV where molecular ions or separate groups, such as NO₂⁻ or VO₄³⁻, hold them.", "Our DFT code gives the quasiparticle levels, and our own scripts extrapolate them in plane waves and k-points and interpolate them onto a denser mesh of k-points.", "Coordinates of k are in the reciprocal axes of the conventional cell.", "The remaining notes are on the crystal's structure and ground state.", "Sm is calculated as trivalent, with its 4f electrons held in the core, so their moment and levels are left out. Its PAW file is pslibrary's, regenerated with an added f projector that was set by agreement with VASP.", "Sm's empty 4f level may really lie below the conduction band, and narrow the gap.", "The ground state's values with spin–orbit coupling are our DFT code's without it, plus the changes that VASP finds in r²SCAN, since our DFT code can't add it with our PAW files that hold 4f electrons in the core."], "values": {"band_gap_eV": 2.75, "gap_type": "indirect", "valence_top_at": "zone-boundary point k = (0, 0, 1.5)", "conduction_bottom_at": "zone-boundary point k = (0, 0.5, 1)", "least_direct_gap_eV": 3.6, "least_direct_gap_at": "zone-boundary point k = (0, 0, 1.5)", "numerical_error_eV": 0.07, "quasiparticle_weight_at_valence_top": 0.77, "quasiparticle_weight_at_conduction_bottom": 0.8, "gap_between_the_same_states_in_r²SCAN_eV": 1.8, "gap_between_the_same_states_with_bare_exchange_eV": 7.7, "band_gap_with_spin_orbit_eV": 2.74, "least_direct_gap_with_spin_orbit_eV": 3.58}, "structure": {"cell": {"a": 4.081, "c": 22.326}, "sites": [["Tl", "3a", 0, 0, 0], ["Sm", "3b", 0, 0, 0.5], ["S", "6c", 0, 0, 0.2349]], "relaxed_in": "r²SCAN+rVV10", "starting_structure": "a calculated one from the Materials Project"}, "ground_state": {"method": "r²SCAN+rVV10", "program": "our DFT code", "energy_above_hull_meV_per_atom": 0, "band_gap_eV": 1.77, "band_gap_with_spin_orbit_eV": 1.76, "magnetic_order_without_4f_moments": "none"}, "repeats": [{"of": "G₀W₀", "report": ["VASP couldn't repeat G₀W₀ from r²SCAN. VASP has no PAW file for GW of Sm."]}], "notes_on_the_results": {"notes": ["G₀W₀ starts from r²SCAN without rVV10, whose gap on this structure is 1.80 eV.", "On 128 k-points, with the screening and the empty bands cut off at 100 eV, G₀W₀'s gap is an unconverged 2.55 eV. Extrapolating the mesh, from 32 and 128 points, changes that by +0.01 eV. Extrapolating the basis, by runs with harder PAW files and cutoffs of up to 400 eV on a coarser mesh, and by a remainder that is fitted to higher cutoffs in small cells, changes it by +0.19 eV. The numerical error is about ±0.07 eV, mostly from the basis.", "The gap with spin–orbit coupling is G₀W₀'s, less the 0.01 eV that the coupling takes from the gap in VASP's r²SCAN on this structure. That is only an estimate. The least direct gap with it is estimated in the same way. The coupling can't be added in our DFT code, since our PAW files with 4f electrons in the core are only scalar-relativistic."]}, "run_times": {"this_property": ["Our DFT code, G₀W₀@r²SCAN quasiparticle energies with their ground state, 6 runs (4 atoms): from 5 s (4 k-points, 262 bands, 100 eV screening cutoff) to 23 s (4 k-points, 1,972 bands, 400 eV screening cutoff) on 4 vCPUs (AMD EPYC), summing to 67 s.", "Our DFT code, r²SCAN+rVV10 single point with band energies (4 atoms, 100 k-points, bands at 16 k-points): 3 s on 4 vCPUs (Intel Xeon 6975P-C).", "Together these used 4.7 vCPU-minutes."]}}